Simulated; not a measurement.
{"formula": "BiNF3", "space_group": "C2/c", "property": "a calculation that gave no result", "of": {"calculation": "the phonons' Boltzmann equation", "settings": {"functional": "r2SCAN", "temperature": 300, "grain": 100}}, "method": {"name": "the phonons' Boltzmann equation, for the crystal as relaxed in r²SCAN+rVV10", "program": "dft"}, "notes": ["The remaining notes are on the crystal's structure and ground state.", "Without spin–orbit coupling, the gap in r²SCAN+rVV10 of a compound of Pb, Bi or Po can be far wider than the real one, as it is in PbTe and Bi₂Te₃.", "With spin–orbit coupling a gap in r²SCAN+rVV10 is usually too narrow, so it needn't be nearer the real one than the gap without."], "caution": "The crystal's structure or ground state is in some doubt; see the notes after the results.", "structure": {"cell": {"a": 11.733, "b": 11.145, "c": 4.953, "beta": 101.11}, "sites": [["Bi", "8f", 0.1537, 0.1202, 0.5413], ["N", "4e", 0, 0.5664, 0.25], ["N", "4e", 0, 0.6645, 0.25], ["F", "8f", 0.0761, 0.0842, 0.0721], ["F", "8f", 0.1837, 0.2812, 0.2796], ["F", "8f", 0.2641, -0.0114, 0.8633]], "relaxed_in": "r²SCAN+rVV10", "starting_structure": "a calculated one from the Alexandria database"}, "ground_state": {"method": "r²SCAN+rVV10", "program": "dft", "energy_above_hull_meV_per_atom": 121, "magnetic_order": "none"}, "notes_on_the_results": {"notes": ["The conductivity isn't settled, since the fitted force constants miss the harmonic forces by 5.2%, where the limit is 5%. That is a failure of the fit, which can come of displacing a loosely held atom too far, and isn't a finding about the crystal.", "The remaining notes are on the crystal's structure and ground state.", "The crystal's relaxation moved far from the starting structure."]}, "run_times": {"this_calculation": ["Drawing of randomly displaced supercells: 2 s on 4 vCPUs (AMD EPYC).", "r²SCAN+rVV10 single point, 74 runs: from 8 s (100 atoms, 2 k-points) to 45 s (100 atoms, 3 k-points) on 16 vCPUs, summing to 17 min.", "r²SCAN DFPT permittivity and Born charges with their ground state (20 atoms, 30 k-points, further k-points of its own for the field's response): 14 s on 16 vCPUs (AMD EPYC).", "phono3py, harmonic phonons, after a fit of force constants to given forces (20 atoms, 270 q-points): 2.5 min on 16 vCPUs (AMD EPYC).", "Together these used 5.2 vCPU-hours."]}}